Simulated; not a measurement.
{"formula": "Cr2PSe6", "space_group": "P-31m", "property": "magnetic moments under pressure", "method": {"name": "r²SCAN+rVV10, from cells of slightly less and more volume with the shape and atoms relaxed, at 0 K", "program": "dft", "known_error": "In our tests of r²SCAN on three strongly magnetic metals, the net moment's fall with pressure was within 12% of the measured one in two of them, but three times too small in YFe₂, and in 29 crystals whose d ln m/d ln V was 1 or more, another meta-GGA found no magnetic order in half, and typically differed by a factor of two in the rest."}, "notes": ["Its molecules, chains or layers are only weakly bound to one another, so the modulus, and any slope per GPa, is rough.", "The remaining notes are on the crystal's structure and ground state.", "Without a U, r²SCAN+rVV10 can turn an insulating sulfide or selenide with moments into a metal, as r²SCAN did GaV₄S₈ in our tests, though most such metals had no gap in HSE06 either.", "r²SCAN+rVV10 can give a metal moments that are too large, or that the real one lacks, and can choose the wrong order."], "caution": "The crystal's structure or ground state is in some doubt; see the notes after the results.", "structure": {"cell": {"a": 6.166, "c": 5.702}, "sites": [["Cr", "2c", "1/3", "2/3", 0], ["P", "1a", 0, 0, 0], ["Se", "6k", 0.3243, 0, 0.2408]], "relaxed_in": "r²SCAN+rVV10", "starting_structure": "a calculated one from the Alexandria database"}, "values": {"log_moment_slope_with_log_volume": 0.39, "hydrostatic_bulk_modulus_GPa": 36.4}, "ground_state": {"method": "r²SCAN+rVV10", "program": "dft", "energy_above_hull_meV_per_atom": 52, "magnetic_order": "antiferromagnetic"}, "notes_on_the_results": {"notes": ["With 2% less and more volume (steps of 0.02 in ln V), and the shape and atoms relaxed, in the same magnetic order, the pressure changes by +0.81 and −0.64 GPa, which is a bulk modulus of 36.4 GPa. Each 1% of volume changes a by 0.09% and c by 0.82%.", "The integral of the spin density's size, which is 0.78 μB per atom, changes by −0.69% when squeezed and by +0.86% when stretched, so d ln m/d ln V is 0.39.", "The remaining notes are on the crystal's structure and ground state.", "In its magnetic order, a distortion strains the crystal by up to 0.5% and shifts atoms by up to 0.07 Å, which is averaged out in the structure that is given."]}, "run_times": {"this_property": ["r²SCAN+rVV10 relaxation in a fixed cell, 9 runs (36 atoms, 120 k-points, spin-polarised): from 57 s (1 step) to 6.3 min (5 steps) on 16 vCPUs, summing to 27 min."]}}